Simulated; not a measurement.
{"formula": "Ba3Pt2", "space_group": "P-3m1", "property": "relaxed structure and formation energy", "method": {"name": "r²SCAN", "program": "our DFT code", "known_error": "On alloys and other crystals with few anions or none in our tests, it missed measured formation enthalpies by 0.05 eV per atom and volumes by 1.5% on average. Its competing phases and elements may have used any of our builds. Put on one zero, their energies agreed within 0.13 meV per atom in nine of ten, but about one magnetic run in fifty ended in another state."}, "notes": ["The values with spin–orbit coupling rest on a further run, with no atom moved. All the others leave it out. In our tests on six compounds, our DFT code and VASP differed by 0.01 eV per atom on average in the coupling's effect on the formation energy.", "The hull is built from a list of measured and predicted phases of these elements, in the same method. Most of those were relaxed by a learned potential and then loosely by DFT, which in a few left the potential's cell as it was.", "In our tests the cohesive energies of 22 transition metals missed by 0.4 eV per atom on average, and a compound carries its elements' errors in proportion.", "The states at the Fermi level are averaged over about 0.1 eV.", "A label such as Ba1 counts that element's sites, in the structure's order.", "The formation energy is relative to bcc Ba and fcc Pt."], "caution": "Some of these results are doubtful; see the notes after them.", "values": {"formation_energy_eV_per_atom": -0.749, "energy_above_hull_meV_per_atom": 42, "cohesive_energy_eV_per_atom": 4.24, "band_gap_eV": 0.0, "states_at_fermi_level_per_eV_per_atom": 0.6, "unenhanced_sommerfeld_coefficient_mJ_per_K2_per_mol_of_atoms": 1.41, "density_g_per_cm3": 7.91, "volume_Å3_per_atom": 33.7, "magnetic_order": "none", "formation_energy_with_spin_orbit_eV_per_atom": -0.695, "band_gap_with_spin_orbit_eV": 0.0, "states_at_fermi_level_with_spin_orbit_per_eV_per_atom": 0.63, "dimensions_of_bonding": 3, "is_polar": false, "nearest_neighbours_Å": {"Ba–Pt": 3.2}, "neighbours": {"Ba1": "6 Pt at 3.33 Å and 6 Ba at 3.82 Å", "Ba2": "5 Pt (3 at 3.20, 1 at 3.33 and 1 at 3.62 Å) and 6 Ba (3 at 3.82 and 3 at 3.87 Å)", "Pt": "8 Ba (3 at 3.20, 4 at 3.33 and 1 at 3.62 Å)"}, "lowest_mixture_of_other_formulas": [{"formula": "Ba2Pt", "space_group": "R-3m", "share_of_atoms": 0.6, "formation_energy_eV_per_atom": -0.723, "structure_is_from": "Alexandria"}, {"formula": "BaPt", "space_group": "P6_3/mmc", "share_of_atoms": 0.4, "formation_energy_eV_per_atom": -0.893, "structure_is_from": "the Materials Project"}], "energy_above_that_mixture_meV_per_atom": 42}, "structure": {"cell": {"a": 5.29, "c": 6.952}, "sites": [["Ba", "1a", 0, 0, 0], ["Ba", "2d", "1/3", "2/3", 0.3295], ["Pt", "2d", "1/3", "2/3", 0.8085]], "relaxed_in": "r²SCAN", "before_relaxation": {"source": "a calculated one from the Open Quantum Materials Database", "space_group": "P-3m1", "cell": {"a": 5.212, "c": 7.388}, "sites": [["Ba", "1a", 0, 0, 0], ["Ba", "2d", "1/3", "2/3", 0.3366], ["Pt", "2d", "1/3", "2/3", 0.8006]]}}, "notes_on_the_results": {"notes": ["DFT reaches this structure both by itself and after a learned potential has taken the relaxation's first steps. No distortion of lower symmetry was looked for, except any that an order of spins or orbitals brings, so the crystal may be unstable against one.", "Another structure of this formula, one built by analogy with a form of Sr₃Pt₂, in space group R-3, lies 22 meV per atom below the crystal. That structure has a formation energy of −0.771 eV per atom and 34.0 Å³ per atom, and is listed with 15 atoms in its primitive cell. On its own mesh of k-points, that structure's gap is zero in r²SCAN.", "No lower state came from starting with parallel or opposed spins."]}, "run_times": {"relaxation_and_ground_state": ["The learned potential PET-MAD, first guess at the structure, which DFT may not use (5 atoms): 9 s on 4 vCPUs (AMD EPYC).", "Our DFT code, r²SCAN single point, 12 runs: from 10 s (5 atoms, 240 k-points, light settings) to 27 s (10 atoms, 144 k-points, spin-polarised, light settings) on 4 vCPUs (Intel Xeon), summing to 3.5 min.", "Our DFT code, r²SCAN single point (10 atoms, 144 k-points, spin-polarised, light settings): 16 s on 16 vCPUs (Intel Xeon).", "Our DFT code, r²SCAN relaxation, 4 runs (5 atoms): from 8 s (100 k-points, 3 steps) to 27 s (288 k-points, 5 steps) on 4 vCPUs (Intel Xeon), summing to 80 s.", "Our DFT code, r²SCAN single point with band energies (5 atoms, 288 k-points, bands at 170 k-points): 37 s on 4 vCPUs (Intel Xeon).", "Our DFT code, r²SCAN single point with density of states (5 atoms, 144 k-points, 1,152-point k-mesh for the density of states): 22 s on 4 vCPUs (Intel Xeon).", "Our DFT code, r²SCAN+SOC single point with density of states (5 atoms, 144 k-points, 1,152-point k-mesh for the density of states): 20 s on 16 vCPUs (Intel Xeon).", "Together these used 33 vCPU-minutes."]}}